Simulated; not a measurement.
{"formula": "PrCoAl4", "space_group": "Pmma", "property": "Seebeck coefficient against doping and temperature", "of": {"carriers": "holes"}, "method": {"name": "Boltzmann equation at a constant relaxation time, on HSE06's bands without spin–orbit coupling, as our own script fitted them to its levels and r²SCAN's", "program": "Our DFT code and BoltzTraP2 26.3.1", "known_error": "In our tests on five undoped semimetals at 300 K, it had the wrong sign in two, and missed the measured coefficients by 8 to 79 μV/K, while it gave another, Fe₂VAl, a false gap of about 1 eV. In later tests with our DFT code on ScAs and WSi₂, whose bands overlap by over 1 eV, it had the right signs, and missed their small coefficients by up to 7 μV/K. Our only test on a doped crystal whose bands overlap by over 0.1 eV in r²SCAN was Cu₃SbSe₄, which is really a semiconductor, and there it missed measured coefficients by up to 370 μV/K. Those tests were with spin–orbit coupling."}, "notes": ["Each mass is that of one parabolic band with as many holes and the same conductivity or Seebeck coefficient. Those are of the holes alone, and count the undoped crystal's own among them.", "The values without an axis are for grains of all orientations side by side.", "While one sign of carrier conducts, the coefficient depends on how the relaxation time changes with energy, and not on its length. The second set of values has scattering in proportion to the density of states, which in doped crystals missed measurements by more, nearly always falling short, and sometimes had the wrong sign. Among undoped semimetals it had the measured sign in CoSi, NbP, NbAs, TaAs and ScAs, but on r²SCAN's bands not in Fe₂VAl.", "Doping only moves the Fermi level in the static crystal's bands, which is crude at 10²¹ per cm³. Phonon drag and polarons are left out, and whether the crystal can be so doped or so heated isn't calculated.", "The remaining notes are on the crystal's structure and ground state.", "Pr is calculated as trivalent, with its 4f electrons held in the core, so their moment and levels are left out. Its PAW file is pslibrary's, regenerated with an added f projector that was set by agreement with VASP.", "r²SCAN puts the magnetic metals Cr, Fe and Co too low in energy beside many of their compounds, so one that has been made can seem unstable, most of all where that element is among its competing phases."], "caution": "Some of these results are doubtful; see the notes after them.", "values": {"net_doping_per_cm3": [1e+18, 1e+19, 1e+20, 1e+21], "seebeck_coefficient_microvolt_per_K": {"300 K": [-14, -13, -11, 15], "600 K": [-15, -14, -11, 25], "900 K": [-9, -8, -5, 30]}, "seebeck_coefficient_with_scattering_by_density_of_states_microvolt_per_K": {"300 K": [29, 29, 29, 12], "600 K": [48, 48, 48, 33], "900 K": [59, 59, 58, 47]}, "seebeck_coefficient_by_axis_microvolt_per_K": {"a": {"300 K": [-21, -21, -15, 19], "600 K": [-24, -24, -19, 28], "900 K": [-21, -20, -16, 27]}, "b": {"300 K": [-16, -16, -12, 26], "600 K": [-13, -12, -8, 41], "900 K": [-2, -1, 4, 48]}, "c": {"300 K": [-6, -6, -6, 2], "600 K": [-7, -7, -6, 9], "900 K": [-2, -2, -1, 17]}}, "conductivity_over_relaxation_time_1e18_per_ohm_m_s": {"300 K": [70, 70, 69, 77], "600 K": [75, 75, 74, 81], "900 K": [82, 82, 82, 89]}, "conductivity_over_relaxation_time_by_axis_1e18_per_ohm_m_s": {"a": {"300 K": [67, 67, 65, 82], "600 K": [77, 77, 76, 86], "900 K": [88, 88, 87, 94]}, "b": {"300 K": [54, 54, 53, 66], "600 K": [60, 60, 59, 72], "900 K": [69, 69, 69, 81]}, "c": {"300 K": [89, 88, 88, 83], "600 K": [88, 88, 88, 87], "900 K": [90, 90, 89, 92]}}, "undoped_seebeck_coefficient_microvolt_per_K": {"300 K": -14, "600 K": -15, "900 K": -9}, "undoped_seebeck_coefficient_with_scattering_by_density_of_states_microvolt_per_K": {"300 K": 29, "600 K": 48, "900 K": 59}, "undoped_seebeck_coefficient_by_axis_microvolt_per_K": {"a": {"300 K": -21, "600 K": -24, "900 K": -21}, "b": {"300 K": -16, "600 K": -13, "900 K": -2}, "c": {"300 K": -6, "600 K": -7, "900 K": -2}}, "undoped_conductivity_over_relaxation_time_1e18_per_ohm_m_s": {"300 K": 70, "600 K": 75, "900 K": 82}, "undoped_conductivity_over_relaxation_time_by_axis_1e18_per_ohm_m_s": {"a": {"300 K": 67, "600 K": 77, "900 K": 88}, "b": {"300 K": 54, "600 K": 60, "900 K": 69}, "c": {"300 K": 89, "600 K": 88, "900 K": 90}}, "undoped_carriers_of_each_sign_per_cm3": {"300 K": 5.3e+20, "600 K": 6e+20, "900 K": 7.3e+20}, "fermi_level_below_the_valence_band_top_eV": {"300 K": [0.65, 0.65, 0.66, 0.8], "600 K": [0.67, 0.67, 0.68, 0.8], "900 K": [0.69, 0.69, 0.7, 0.81]}, "conductivity_mass_in_electron_masses": {"300 K": [0.31, 0.31, 0.31, 0.38], "600 K": [0.33, 0.33, 0.33, 0.4], "900 K": [0.35, 0.36, 0.36, 0.42]}, "seebeck_mass_in_electron_masses": {"300 K": [0.52, 0.52, 0.53, 0.63], "600 K": [0.55, 0.55, 0.56, 0.7], "900 K": [0.6, 0.6, 0.61, 0.74]}, "highest_power_factor_over_relaxation_time_1e10_W_per_m_K2_s": {"300 K": 1.7, "600 K": 5.1, "900 K": 8.1}, "doping_at_that_power_factor_per_cm3": {"300 K": 1e+21, "600 K": 1e+21, "900 K": 1e+21}, "seebeck_coefficient_at_that_power_factor_microvolt_per_K": {"300 K": 15, "600 K": 25, "900 K": 30}, "overlap_of_these_bands_eV": 0.82}, "structure": {"cell": {"a": 7.661, "b": 4.02, "c": 6.911}, "sites": [["Pr", "2e", 0.25, 0, 0.3855], ["Co", "2e", 0.25, 0, 0.8194], ["Al", "2a", 0, 0, 0], ["Al", "2f", 0.25, 0.5, 0.0414], ["Al", "4j", 0.0718, 0.5, 0.7053]], "relaxed_in": "r²SCAN", "starting_structure": "a calculated one from the Materials Project"}, "ground_state": {"method": "r²SCAN", "program": "our DFT code", "energy_above_hull_meV_per_atom": 3, "magnetic_order_without_4f_moments": "none"}, "notes_on_the_results": {"notes": ["The bands are r²SCAN's, corrected by a fit to HSE06's own levels at 80 k-points. Near the edges the fit misses a point that is left out of it by about 19 meV, on average.", "The bands have an overlap of 0.82 eV, against an overlap of 0.74 eV in r²SCAN. A narrow gap or an overlap can change much with the method, and these results with it. The 4f electrons of Pr are held in the core. That leaves out their moments, which would scatter the carriers, and their levels, which may lie in the gap and trap them.", "Within 0.3 eV of their top, the valence bands have maxima at a point near k = (0.12, 0, 0) (2 valleys). Here k is in the reciprocal axes of the conventional cell. Near the conduction band's bottom the fit misses one of HSE06's own levels by 27 meV. Valleys with a barrier of under 15 meV between them count as one.", "These bands leave out spin–orbit coupling, which our DFT code can't give with the PAW files that we made to hold 4f in the core. It would change the coefficient wherever it splits or moves a band's edge. In VASP's r²SCAN, the bands have an overlap of 0.75 eV with it, and an overlap of 0.80 eV without.", "BoltzTraP2 interpolated the bands from 786 k-points that symmetry leaves distinct, and misses further points in and around the overlap by about 7 meV.", "If the real crystal has a gap, even HSE06 may leave it too narrow or closed, since the structure was relaxed without one, which can move the bonds that set it.", "The undoped crystal's own electrons and holes change the coefficient by 10 μV/K or more up to 10²⁰ per cm³ at 300 K, up to 10²¹ at 600 K and up to 10²¹ at 900 K, and the second set's often at heavier doping and lower temperature too. Those values, of which some even have their sign reversed, hang on the overlap, and on giving electrons and holes the same relaxation time.", "The undoped values hang on the overlap, and the coefficient above all on the assumption that electrons and holes have the same relaxation time. At 300, 600 and 900 K the two sets disagree even in its sign, so the bands alone don't settle it.", "The highest power factor is sought among the dopings of 10¹⁷ to 10²¹ per cm³ that give the coefficient the carriers' own sign, and leave the Fermi level within 0.5 eV of the overlap. At 300, 600 and 900 K it is still rising at one of those limits. At 300, 600 and 900 K its coefficient is under 100 μV/K in size, so the carriers' own conduction of heat would leave a poor thermoelectric.", "The remaining notes are on the crystal's structure and ground state.", "Learned potentials relaxed some other structures of this formula and put them higher, and DFT didn't calculate them, so one may still be lower."]}, "run_times": {"this_property": ["Our DFT code, r²SCAN single point with band energies, 6 runs (12 atoms, 240 k-points): from 7 s (bands at 252 k-points) to 26 s (bands at 45 k-points) on 16 vCPUs, summing to 75 s.", "Our DFT code, r²SCAN single point with band energies, 2 runs (12 atoms, 240 k-points): 21 s (bands at 12 k-points) and 21 s (bands at 4 k-points) on 4 vCPUs (Intel Xeon).", "Gaussian-process model of a hybrid's correction to the bands, 4 runs: 2 s each on 4 vCPUs (AMD EPYC), summing to 8 s.", "Our DFT code, HSE06 single point with band energies, 3 runs (12 atoms, 45 k-points, light settings): from 2.6 min to 4.7 min (both of those: bands at 20 k-points) on 16 vCPUs, summing to 10 min.", "BoltzTraP2, band interpolation and Boltzmann transport (12 atoms, 14 bands, 786 irreducible k-points): 31 s on 4 vCPUs (AMD EPYC).", "BoltzTraP2, band interpolation and search for valleys (12 atoms, 14 bands, 786 irreducible k-points): 24 s on 4 vCPUs (AMD EPYC).", "Together these used 3.1 vCPU-hours."]}}